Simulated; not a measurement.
{"formula": "KTlSiS3", "space_group": "C2/m", "property": "band gap", "method": {"name": "HSE06, without phonons or spin–orbit coupling, but for the values that name the coupling", "program": "dft", "known_error": "In our tests on 150 semiconductors to which it gave 1 to 4 eV, HSE06 missed the measured gap by 0.3 eV on average, and was up to about 1 eV too narrow in ionic ones."}, "notes": ["The change that spin–orbit coupling makes to the gap is from HSE06 made self-consistent with it.", "In our tests on 16 gaps under 4 eV, HSE06 with the coupling was 0.2 eV narrower than measured on average, and it can be 1 eV narrower in an ionic crystal.", "Coordinates of k are in the reciprocal axes of the conventional cell."], "values": {"band_gap_eV": 2.95, "gap_type": "indirect", "valence_top_at": "zone-boundary point k = (0.5, 0.5, 0)", "conduction_bottom_at": "zone-boundary point k = (0, 0, 0.5)", "least_direct_gap_eV": 3.34, "least_direct_gap_at": "zone-boundary point k = (0.5, 0.5, 0)", "band_gap_with_spin_orbit_eV": 2.88, "least_direct_gap_with_spin_orbit_eV": 3.15}, "structure": {"cell": {"a": 12.578, "b": 6.612, "c": 9.119, "beta": 123.17}, "sites": [["K", "4i", 0.1998, 0, 0.8186], ["Tl", "4i", 0.3989, 0, 0.607], ["Si", "4i", 0.1124, 0, 0.1798], ["S", "4g", 0, 0.2444, 0], ["S", "4i", 0.1062, 0, 0.4034], ["S", "4i", 0.2948, 0, 0.2269]], "relaxed_in": "r²SCAN+rVV10", "starting_structure": "a calculated one from the Open Quantum Materials Database"}, "ground_state": {"method": "r²SCAN+rVV10", "program": "dft", "energy_above_hull_meV_per_atom": 0, "band_gap_eV": 2.51, "band_gap_with_spin_orbit_eV": 2.44, "magnetic_order": "none"}, "run_times": {"this_property": ["HSE06 single point with band energies, 2 runs (12 atoms): 11 s (16 k-points, bands at 2 k-points) and 16 s (36 k-points, bands at 5 k-points) on 16 vCPUs.", "HSE06+SOC single point with band energies (12 atoms, 16 k-points, bands at 2 k-points): 50 s on 16 vCPUs (AMD EPYC).", "Together these used 21 vCPU-minutes."]}}